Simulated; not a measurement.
{"material": "amorphous SiO₂/largely crystalline HfO₂ with an oxide layer of 50% Al and 50% Eu", "family": "dipole layers between amorphous silica and largely crystalline hafnia", "design": {"dopant": "Eu", "codopant": "Al", "share": 50}, "added_cations_1e14_per_cm2": {"Al": 3.63, "Eu": 3.63}, "method": "Learned potentials made this structure. NEP89 quenched the two films, and PET-MAD relaxed them, and then, with every mass set to 25 u, melted the middle of the stack at 5000 K, held it at 3200 K for 4.5 ps, cooled it to 1400 K in 9 ps and then to 100 K, and relaxed it. r²SCAN in VASP at 420 eV (PAW, Γ point, dipole correction) then relaxed it for up to 12 steps, towards 0.12 eV/Å. Atoms tagged 0 stayed where the potentials put them, and those tagged 2 moved as one body. A threshold shift is the vacuum step of a blank, which is the same stack with a layer of HfO₂, less this stack's. The learned potential is poor for open 4f shells, so it melted Y in place of Eu, and only the DFT relaxation tells the two apart. There Eu is trivalent, with its 4f electrons held in the core, so their levels are left out of the gap. Our DFT code has no PAW file of Eu, Gd or Yb with 4f in the core, so VASP calculated these cells. The undoped ones are our DFT code's.", "check_against_measurements": "This method missed its check: for six elements, differences between mean shifts were 0.32 V off, where 0.25 was allowed and predicting no change gives 0.44. That supports a large change's direction, and not its size. The other quantities are unchecked. Measured with Al alone, in other stacks: +40 mV for each 10¹⁴/cm² (Suarez-Segovia et al., IEEE Electron Device Letters), and +0.12 V for 0.56 nm of its oxide (Zheng et al., IEEE Transactions on Electron Devices, 2022). No measured shift was compared for Eu.", "limits": "There is no silicon channel, gate metal or fixed charge, and the layer was put at the interface by hand. The potentials have no explicit long-range electrostatics. PET-MAD's energies favour large dipoles more than r²SCAN's do, so it probably exaggerates differences between layers. The slab's free faces can set its gap. The melt's height is fixed by an assumed volume for each oxide, which the added thickness mostly repeats.", "note": "This is one small glass. Its step scatters from glass to glass by 0.6 to 1.2 V, depending on the layer, so only the mean of many is a prediction. A state's shares are of its weight inside VASP's PAW spheres, and another division would give other shares.", "zero_of_the_shifts": "The blank only adds HfO₂ to HfO₂, which should shift nothing, yet its vacuum step lies 0.26 ± 0.05 V from that of the stack with no layer, for an unknown cause. So the zero of these shifts is unsure by about that much, and those from the blank were mostly more negative than the measured ones. This layer's mean shift is negative from the blank and positive from the stack with no layer, so the calculation doesn't show which way it moves a threshold.", "threshold_shift_of_all_cells_V": {"mean": -0.202, "standard_error": 0.072, "cells": 128, "mean_from_the_stack_with_no_layer": 0.062}, "r2SCAN": {"vacuum_step_hafnia_less_silica_eV": -1.587, "slab_gap_eV": 4.339, "highest_filled_state_shares": {"Si": 0.0, "O": 0.92, "Hf": 0.03, "Eu": 0.04, "Al": 0.0}, "lowest_empty_state_shares": {"Si": 0.0, "O": 0.14, "Hf": 0.8, "Eu": 0.06, "Al": 0.0}, "threshold_shift_V": -0.266, "largest_force_left_eV_per_angstrom": 0.929, "dopants": {"Al": {"effective_coordination_number": 4.5, "oxygen_bond_angstrom": 1.822, "share_of_its_oxygens_on_Si": 0.28, "share_of_its_oxygens_on_Hf": 0.72}, "Eu": {"effective_coordination_number": 4.88, "oxygen_bond_angstrom": 2.299, "share_of_its_oxygens_on_Si": 0.35, "share_of_its_oxygens_on_Hf": 0.82}}, "Si_O_Si_bridges": 42, "oxygens_on_one_Si": 12, "O_O_bonds": 0}, "structure_from_the_learned_potentials": {"cell_angstrom": [10.5, 10.5, 29.0], "elements": "Si Si Si O O O O O Si O O O O O O O O O Si O Si O O O Si O O O O O Si O Si O O Si Si O Si Si Si O O O Si O O O Si O O Si O Si Si O O O O O O O O Si O O O Si Si O Si Si Hf O O Hf Hf O Hf O O O O O O Hf O Hf O Hf Hf O O Hf Hf O O O O Hf O O Hf O O O O Hf Hf Hf O Hf O O O O O Hf O O O O O Hf O Hf Hf O Hf O O O Hf O Hf O O O O O Hf O O O Eu O Al O O O Al Eu Al Al O O O O O O Eu O O Eu", "tags": "10100011001001011011010010101011010110001111011001101101000110010101100012212221222112122222121212221112112111221111212111212122111122222121112111111111111111111111", "positions_angstrom": [[5.08, 9.501, 10.624], [5.356, 6.507, 5.93], [5.528, 1.567, 9.266], [4.18, 5.397, 5.769], [1.628, 4.806, 5.698], [1.114, 8.47, 7.864], [4.402, 5.174, 10.164], [4.868, 2.273, 10.576], [8.049, 5.33, 6.142], [6.78, 2.412, 8.595], [8.906, 1.738, 13.633], [6.089, 2.103, 6.078], [2.906, 4.525, 7.993], [1.695, 10.44, 12.546], [0.042, 10.028, 6.066], [8.857, 3.56, 11.821], [4.496, 6.529, 14.506], [6.75, 5.894, 5.337], [3.141, 5.557, 9.201], [5.93, 0.096, 9.788], [1.043, 8.726, 6.272], [5.421, 8.107, 9.851], [2.514, 9.02, 5.713], [9.442, 9.755, 8.398], [0.283, 1.722, 9.683], [4.476, 9.098, 7.616], [3.463, 9.737, 10.623], [7.927, 3.803, 6.65], [1.662, 7.221, 12.513], [8.487, 1.21, 6.847], [9.9, 4.279, 10.847], [9.54, 1.278, 10.806], [0.017, 8.71, 9.022], [0.31, 5.07, 11.936], [3.513, 2.834, 6.056], [8.563, 1.576, 15.25], [8.616, 1.987, 12.018], [0.571, 7.324, 5.612], [4.574, 1.642, 6.43], [4.758, 7.742, 8.45], [4.68, 5.303, 11.783], [0.311, 3.315, 9.908], [4.648, 3.392, 17.672], [5.483, 4.009, 12.366], [0.358, 5.767, 6.051], [1.665, 1.103, 10.207], [0.823, 9.185, 10.338], [5.62, 6.753, 7.513], [9.351, 6.058, 8.576], [1.825, 5.733, 10.11], [8.987, 5.061, 9.77], [4.083, 9.208, 6.036], [5.424, 6.656, 12.205], [1.71, 5.843, 11.706], [9.804, 0.37, 7.27], [9.67, 7.41, 9.385], [4.896, 7.964, 5.311], [0.142, 5.61, 7.671], [4.504, 1.344, 8.034], [7.03, 1.761, 11.862], [3.11, 5.245, 12.391], [0.369, 1.413, 7.974], [4.37, 0.25, 5.612], [10.265, 7.606, 15.751], [9.456, 5.36, 5.315], [10.391, 8.249, 17.199], [3.315, 7.041, 8.617], [1.94, 10.198, 10.978], [5.528, 2.39, 12.079], [8.207, 6.273, 7.462], [3.06, 4.377, 6.37], [7.349, 2.369, 7.059], [5.349, 8.161, 13.62], [9.878, 5.085, 23.633], [6.381, 7.892, 23.688], [8.142, 10.13, 19.491], [1.132, 9.043, 23.257], [9.88, 10.335, 23.634], [8.129, 3.793, 23.262], [6.364, 3.579, 19.797], [1.13, 7.573, 21.867], [1.128, 5.049, 21.675], [2.879, 5.086, 23.628], [2.884, 3.455, 19.733], [9.914, 3.628, 19.058], [2.88, 1.21, 22.158], [1.968, 8.749, 19.217], [8.132, 9.042, 23.262], [6.377, 2.643, 23.689], [6.379, 1.206, 22.164], [1.129, 3.793, 23.256], [8.127, 2.322, 21.875], [4.946, 0.874, 17.818], [2.881, 6.46, 22.158], [8.142, 4.879, 19.532], [4.638, 10.299, 21.676], [6.368, 9.302, 14.98], [2.881, 7.896, 23.684], [4.635, 5.05, 21.677], [4.63, 3.793, 23.259], [2.867, 6.055, 20.06], [1.803, 3.85, 17.504], [4.827, 10.171, 19.497], [8.13, 7.572, 21.872], [0.945, 8.22, 14.842], [8.281, 1.272, 18.181], [8.129, 5.046, 21.678], [2.545, 6.858, 14.282], [6.353, 7.44, 18.297], [2.902, 2.064, 17.842], [4.632, 7.574, 21.87], [9.878, 1.207, 22.161], [4.605, 5.999, 18.235], [2.35, 4.972, 15.029], [9.788, 0.922, 20.13], [6.473, 8.928, 19.854], [8.129, 10.297, 21.679], [6.492, 2.288, 18.185], [6.379, 5.083, 23.636], [4.544, 8.559, 18.26], [6.505, 6.179, 19.954], [8.71, 7.696, 15.261], [1.128, 10.299, 21.674], [0.941, 10.365, 19.58], [9.883, 7.895, 23.685], [2.92, 7.289, 18.427], [4.634, 9.043, 23.259], [1.128, 2.322, 21.867], [1.162, 4.621, 19.569], [3.585, 8.94, 14.277], [6.383, 0.983, 19.944], [9.894, 6.089, 20.101], [6.381, 6.457, 22.162], [4.63, 2.324, 21.869], [9.879, 6.458, 22.16], [6.38, 10.333, 23.637], [2.881, 10.336, 23.627], [7.512, 9.05, 17.612], [2.878, 2.646, 23.682], [0.893, 1.291, 18.061], [4.578, 4.56, 19.641], [2.947, 0.753, 19.712], [9.88, 2.645, 23.686], [8.452, 6.46, 18.151], [8.25, 5.379, 16.215], [4.86, 1.632, 13.333], [9.814, 2.206, 17.897], [0.992, 6.146, 18.238], [2.682, 6.774, 16.52], [2.985, 1.153, 16.014], [7.894, 9.174, 15.884], [1.821, 10.237, 14.558], [10.029, 7.331, 18.696], [1.44, 5.297, 16.528], [6.974, 1.875, 15.727], [6.388, 6.372, 16.45], [8.949, 0.027, 15.553], [10.42, 5.942, 15.81], [9.511, 2.592, 16.143], [9.784, 8.918, 19.559], [4.46, 5.209, 16.175], [7.614, 3.977, 17.706], [5.588, 9.42, 12.14], [5.114, 0.718, 15.216]]}, "structure_after_r2SCAN": {"cell_angstrom": [10.5, 10.5, 29.0], "elements": "Si Si Si O O O O O Si O O O O O O O O O Si O Si O O O Si O O O O O Si O Si O O Si Si O Si Si Si O O O Si O O O Si O O Si O Si Si O O O O O O O O Si O O O Si Si O Si Si Hf O O Hf Hf O Hf O O O O O O Hf O Hf O Hf Hf O O Hf Hf O O O O Hf O O Hf O O O O Hf Hf Hf O Hf O O O O O Hf O O O O O Hf O Hf Hf O Hf O O O Hf O Hf O O O O O Hf O O O Eu O Al O O O Al Eu Al Al O O O O O O Eu O O Eu", "tags": "10100011001001011011010010101011010110001111011001101101000110010101100012212221222112122222121212221112112111221111212111212122111122222121112111111111111111111111", "positions_angstrom": [[5.088, 9.49, 10.666], [5.356, 6.507, 5.93], [5.539, 1.542, 9.268], [4.18, 5.397, 5.769], [1.628, 4.806, 5.698], [1.114, 8.47, 7.864], [4.458, 5.027, 9.953], [4.912, 2.224, 10.633], [8.049, 5.33, 6.142], [6.78, 2.412, 8.595], [9.061, 1.198, 13.352], [6.089, 2.103, 6.078], [2.906, 4.525, 7.993], [1.822, 10.325, 12.535], [0.042, 10.028, 6.066], [9.113, 3.418, 11.948], [4.841, 5.943, 14.201], [6.75, 5.894, 5.337], [3.159, 5.549, 9.136], [5.959, 0.092, 9.839], [1.043, 8.726, 6.272], [5.448, 8.134, 9.834], [2.514, 9.02, 5.713], [9.442, 9.755, 8.398], [0.382, 1.727, 9.633], [4.476, 9.098, 7.616], [3.487, 9.707, 10.538], [7.927, 3.803, 6.65], [2.197, 7.21, 12.274], [8.487, 1.21, 6.847], [10.002, 4.266, 10.886], [9.585, 1.223, 10.597], [0.017, 8.71, 9.022], [0.374, 5.201, 11.921], [3.513, 2.834, 6.056], [8.869, 0.604, 14.902], [8.766, 1.823, 11.884], [0.571, 7.324, 5.612], [4.574, 1.642, 6.43], [4.758, 7.742, 8.45], [4.765, 5.163, 11.533], [0.436, 3.305, 9.97], [5.036, 2.174, 17.038], [5.69, 4.031, 12.24], [0.358, 5.767, 6.051], [1.734, 1.074, 10.195], [0.817, 9.182, 10.336], [5.62, 6.753, 7.513], [9.351, 6.058, 8.576], [1.807, 5.65, 9.978], [9.058, 5.022, 9.8], [4.083, 9.208, 6.036], [5.544, 6.522, 11.782], [1.817, 5.856, 11.548], [9.804, 0.37, 7.27], [9.662, 7.409, 9.385], [4.896, 7.964, 5.311], [0.142, 5.61, 7.671], [4.504, 1.344, 8.034], [7.162, 1.763, 11.742], [3.194, 5.001, 12.152], [0.369, 1.413, 7.974], [4.37, 0.25, 5.612], [10.566, 6.59, 15.328], [9.456, 5.36, 5.315], [10.715, 7.181, 16.811], [3.315, 7.041, 8.617], [1.983, 10.153, 10.958], [5.708, 2.414, 12.052], [8.207, 6.273, 7.462], [3.06, 4.377, 6.37], [7.349, 2.369, 7.059], [5.49, 7.661, 13.375], [10.212, 3.756, 22.962], [6.716, 6.563, 23.017], [8.431, 8.803, 18.882], [1.466, 7.714, 22.586], [10.214, 9.006, 22.963], [8.463, 2.463, 22.591], [6.694, 2.28, 19.195], [1.464, 6.244, 21.196], [1.462, 3.72, 21.004], [3.213, 3.756, 22.958], [3.269, 2.28, 19.08], [10.277, 2.354, 18.584], [3.214, -0.12, 21.488], [2.92, 7.723, 18.898], [8.466, 7.713, 22.591], [6.711, 1.313, 23.018], [6.713, -0.123, 21.493], [1.463, 2.464, 22.586], [8.462, 0.992, 21.204], [5.139, -0.328, 17.259], [3.215, 5.13, 21.488], [8.468, 3.585, 18.89], [4.972, 8.969, 21.005], [6.735, 8.527, 14.597], [3.215, 6.566, 23.013], [4.969, 3.72, 21.006], [4.964, 2.464, 22.588], [3.304, 4.81, 19.412], [2.096, 2.788, 16.958], [5.053, 8.823, 18.841], [8.465, 6.243, 21.202], [1.116, 7.404, 14.444], [8.587, -0.031, 17.619], [8.463, 3.717, 21.008], [2.906, 6.279, 14.051], [6.719, 6.152, 17.545], [3.271, 0.949, 17.413], [4.966, 6.244, 21.2], [10.212, -0.122, 21.491], [4.881, 4.743, 17.36], [2.883, 4.14, 14.604], [10.2, -0.33, 19.419], [6.779, 7.594, 19.197], [8.463, 8.968, 21.008], [6.804, 1.008, 17.612], [6.713, 3.754, 22.965], [5.022, 7.307, 17.456], [6.742, 4.852, 19.216], [9.041, 6.685, 14.796], [1.462, 8.969, 21.004], [1.314, 8.994, 18.933], [10.217, 6.565, 23.014], [3.389, 6.116, 17.85], [4.968, 7.714, 22.589], [1.462, 0.993, 21.197], [1.524, 3.42, 18.922], [3.784, 8.347, 14.164], [6.68, -0.384, 19.291], [10.198, 4.79, 19.477], [6.715, 5.127, 21.492], [4.964, 0.994, 21.198], [10.213, 5.129, 21.49], [6.714, 9.004, 22.967], [3.215, 9.006, 22.956], [7.935, 7.843, 17.045], [3.212, 1.316, 23.012], [1.287, -0.05, 17.414], [4.988, 3.389, 18.9], [3.266, -0.339, 19.191], [10.214, 1.315, 23.015], [8.804, 5.216, 17.543], [8.706, 4.06, 15.542], [5.208, 1.946, 13.52], [10.177, 0.849, 17.578], [1.374, 5.076, 17.768], [2.681, 6.078, 16.022], [3.24, 0.374, 15.473], [8.278, 8.185, 15.348], [1.696, 9.562, 14.483], [10.323, 6.073, 18.169], [1.847, 4.316, 16.032], [7.282, 0.787, 15.381], [6.841, 5.054, 15.75], [9.355, -0.963, 14.909], [10.82, 4.938, 15.307], [9.894, 1.466, 15.837], [10.193, 7.623, 19.109], [5.004, 3.766, 15.096], [7.956, 2.727, 17.15], [5.499, 9.423, 12.246], [5.221, -0.036, 14.601]]}, "run_times": ["melt and quench of 2 cells with the learned potential PET-MAD, 64 runs (164 atoms): 2,429 to 6,359 s each on 4 vCPUs (AMD EPYC, Intel Xeon).", "r²SCAN relaxation in VASP, 128 runs (164 atoms): 1,006 to 4,947 s each on 16 vCPUs (AMD EPYC, Intel Xeon).", "HSE06 single point in VASP, 4 runs (164 atoms): 1,212 to 1,855 s each on 16 vCPUs (AMD EPYC)."]}